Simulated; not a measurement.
{"material": "In₀.₁₂₅Ga₀.₈₇₅N/In₀.₂₅Al₀.₇₅N on GaN(10−10)", "family": "junctions of wurtzite nitrides and oxides", "design": {"substrate": "GaN", "face": "10-10", "first": "In0.125Ga0.875N", "second": "In0.25Al0.75N"}, "junction": "In₀.₁₂₅Ga₀.₈₇₅N/In₀.₂₅Al₀.₇₅N on GaN(10−10)", "substrate": "GaN", "face": "10-10", "method": "VASP 6.6.1, with our DFT code for larger cells. Each layer is strained to the substrate's lattice and relaxed in r²SCAN+rVV10. Its band edges are HSE06's, plus the shift that spin–orbit coupling gives the valence edge in r²SCAN. In the first layer, the runs without and with the coupling were repeated with a tighter solver, and the shift is from those. A superlattice of the two, relaxed in r²SCAN, lines them up. An alloy's conduction edge is the centre of its lowest unfolded valley. For the second layer, our DFT code then relaxed the small cell and several random ones of 256 atoms in r²SCAN+rVV10, under the same strain, and calculated their levels in HSE06. The random cells' mean edges take the place of the small cell's. They are lined up with that cell by the mean potential at their atoms. The two programs' energies are matched at the small cell's highest filled and lowest empty levels, and our DFT code's unfolded weights are scaled to match VASP's in the small cell. The superlattice, the spin–orbit shift and the structures that are shown are the small cell's.", "check_against_measurements": {"summary": "Against ten measured wurtzite junctions, all with GaN or ZnO as one side, changes in the barrier for holes were worse than predicting none. That comes from ScAlN on GaN, which missed a second-hand value (Jin et al., 2020, as quoted by Lonergan et al., 2026) by 0.79 eV. Our DFT code gives the same barrier within 0.01, and the cause is unchecked. Scandium was left out of these rules after that was seen. The other nine missed by 0.07 on average, where their measured barriers average only 0.11 and none is over 0.25, so they miss the bar too. Of four barriers for electrons, two came out at about half the measured value, and one at over twice it. Larger barriers are unchecked, and the gaps weren't scored.", "properties": {"barrier for electrons": {"bar": "missed, with only four measured junctions against the six needed, which were 0.18 eV off on barriers that average 0.33", "least_change_taken_as_resolved": "0.35 eV"}, "barrier for holes": {"bar": "missed, with an error in a change of 0.25 eV, or 0.09 without one junction with scandium, where predicting no change has 0.17 and the bar is half of that", "least_change_taken_as_resolved": "0.35 eV"}}, "failed": {"barrier for holes, counting one junction with scandium, which was then left out of the family": "an error in a change of 0.25 eV, against a bar of 0.09 and 0.17 for predicting no change"}}, "limits": "The atoms are at rest and the interfaces abrupt. Each layer is taken as coherent and uniform, whether or not it could be grown so. This method's gaps are mostly too small, by up to about 0.3 eV in cubic III–V compounds, 0.5 in cubic II–VI ones and 0.9 in ZnO, so it can close a narrow gap that is really open. In the second layer, the small cell lines indium up in a chain, which tends to lift and split its top valence levels. That is why the edges are from larger cells. The splitting and the structures that are shown, the superlattice's too, have the chain, and aren't the random alloy's. The random cells' standard errors are only from the scatter between them, and their edges aren't known to have converged with their size. In the second layer, the highest level of some random cells is a tail state with little of Γ's weight, and their band itself lies lower. The alloy of the first layer has only its small cell. An alloy's small cell can split its top valence bands without any strain, which lifts its valence edge. The small cell also mixes the valleys, so the conduction edge can lie 0.3 eV or more above the cell's lowest level, and is then uncertain by about 0.1. The check against measurements was made without the larger cells or the tighter solver, so it doesn't test those steps.", "definition": "A barrier is the step in energy that a carrier meets in passing from the first layer into the second, as the mean of the superlattice's two interfaces. For electrons it is the second layer's conduction edge less the first's, and for holes the first layer's valence edge less the second's.", "barriers_eV": {"HSE06": {"electrons": 0.311, "holes": 0.43}, "HSE06 with spin–orbit coupling": {"electrons": 0.311, "holes": 0.431}}, "alignment_as_calculated": "of type I, with both carriers in the first layer, though its smaller barrier is near enough to zero for the method's error to change the type", "first_layer": {"material": "In0.125Ga0.875N", "cell": "one special quasirandom structure of 32 atoms", "unstrained_a_by_Vegards_law_A": 3.227, "mean_strain_in_plane_percent": -1.34, "strain_along_growth_axis_percent": 0.98, "mean_tensile_stress_in_plane_GPa": -5.3, "mean_bond_lengths_A": {"Ga–N": 1.946, "In–N": 2.091}, "band_gap_eV": {"HSE06": 2.783, "HSE06 with spin–orbit coupling": 2.784}, "HSE06_valleys_above_conduction_edge_eV": {"Γ": [0.0], "U": [2.37, 2.46, 2.37], "M": [3.15, 3.55, 3.15], "K": [3.44]}, "r2SCAN_splitting_of_top_two_valence_bands_by_strain_and_the_cells_low_symmetry_eV": 0.09, "structure_before_relaxing": {"cell_A": [[10.362, 0.0, 0.0], [0.0, 6.364, 0.0], [0.0, -3.182, 5.635]], "symbols": ["In", "N", "Ga", "N", "Ga", "N", "In", "N", "Ga", "N", "Ga", "N", "Ga", "N", "Ga", "N", "Ga", "N", "Ga", "N", "Ga", "N", "Ga", "N", "Ga", "N", "Ga", "N", "Ga", "N", "Ga", "N"], "positions_A": [[1.295, 0.0, 1.878], [3.238, 0.0, 1.878], [3.886, 1.591, 0.939], [0.648, 1.591, 0.939], [1.295, -1.591, 4.696], [3.238, -1.591, 4.696], [3.886, 0.0, 3.756], [0.648, 0.0, 3.756], [1.295, 3.182, 1.878], [3.238, 3.182, 1.878], [3.886, 4.773, 0.939], [0.648, 4.773, 0.939], [1.295, 1.591, 4.696], [3.238, 1.591, 4.696], [3.886, 3.182, 3.756], [0.648, 3.182, 3.756], [6.476, 0.0, 1.878], [8.419, 0.0, 1.878], [9.067, 1.591, 0.939], [5.829, 1.591, 0.939], [6.476, -1.591, 4.696], [8.419, -1.591, 4.696], [9.067, 0.0, 3.756], [5.829, 0.0, 3.756], [6.476, 3.182, 1.878], [8.419, 3.182, 1.878], [9.067, 4.773, 0.939], [5.829, 4.773, 0.939], [6.476, 1.591, 4.696], [8.419, 1.591, 4.696], [9.067, 3.182, 3.756], [5.829, 3.182, 3.756]]}, "structure_after_relaxing": {"cell_A": [[10.362, 0.0, 0.0], [0.0, 6.364, 0.0], [0.0, -3.182, 5.644]], "symbols": ["In", "N", "Ga", "N", "Ga", "N", "In", "N", "Ga", "N", "Ga", "N", "Ga", "N", "Ga", "N", "Ga", "N", "Ga", "N", "Ga", "N", "Ga", "N", "Ga", "N", "Ga", "N", "Ga", "N", "Ga", "N"], "positions_A": [[1.257, -0.0, 1.882], [3.356, -0.0, 1.784], [3.91, 1.598, 0.923], [0.583, 1.696, 0.879], [1.242, -1.6, 4.724], [3.18, -1.683, 4.78], [3.922, 0.0, 3.783], [0.6, 0.0, 3.869], [1.284, 3.182, 1.872], [3.254, 3.182, 1.893], [3.91, 4.765, 0.923], [0.583, 4.668, 0.879], [1.242, 1.6, 4.724], [3.18, 1.683, 4.78], [3.854, 3.182, 3.774], [0.648, 3.182, 3.734], [6.509, 0.0, 1.859], [8.462, 0.0, 1.884], [9.026, 1.614, 0.931], [5.864, 1.597, 0.916], [6.507, -1.613, 4.706], [8.437, -1.611, 4.714], [9.019, -0.0, 3.779], [6.028, -0.0, 3.747], [6.459, 3.182, 1.891], [8.397, 3.182, 1.906], [9.026, 4.75, 0.931], [5.864, 4.767, 0.916], [6.507, 1.613, 4.706], [8.437, 1.611, 4.714], [9.064, 3.182, 3.749], [5.817, 3.182, 3.752]]}}, "second_layer": {"material": "In0.25Al0.75N", "cell": "one special quasirandom structure of 32 atoms, and 12 random cells of 256 for its edges", "unstrained_a_by_Vegards_law_A": 3.212, "mean_strain_in_plane_percent": -0.22, "strain_along_growth_axis_percent": 0.11, "mean_tensile_stress_in_plane_GPa": -1.5, "mean_bond_lengths_A": {"Al–N": 1.909, "In–N": 2.104}, "band_gap_eV": {"HSE06": 3.524, "HSE06 with spin–orbit coupling": 3.526}, "standard_errors_of_the_random_cells_mean_eV": {"valence_edge": 0.024, "conduction_edge": 0.007, "gap": 0.029}, "small_cells_HSE06_valleys_above_its_own_conduction_edge_eV": {"Γ": [0.0], "U": [1.83, 1.85, 1.82], "K": [2.3], "M": [2.63, 2.68, 2.6]}, "small_cells_r2SCAN_splitting_of_top_two_valence_bands_by_strain_and_its_low_symmetry_eV": 0.161, "small_cells_own_highest_level_above_the_valence_edge_eV": 0.029, "structure_before_relaxing": {"cell_A": [[10.362, 0.0, 0.0], [0.0, 6.364, 0.0], [0.0, -3.182, 5.571]], "symbols": ["In", "N", "Al", "N", "Al", "N", "In", "N", "Al", "N", "Al", "N", "Al", "N", "Al", "N", "Al", "N", "Al", "N", "Al", "N", "Al", "N", "In", "N", "Al", "N", "In", "N", "Al", "N"], "positions_A": [[1.295, 0.0, 1.857], [3.238, 0.0, 1.857], [3.886, 1.591, 0.928], [0.648, 1.591, 0.928], [1.295, -1.591, 4.642], [3.238, -1.591, 4.642], [3.886, 0.0, 3.714], [0.648, 0.0, 3.714], [1.295, 3.182, 1.857], [3.238, 3.182, 1.857], [3.886, 4.773, 0.928], [0.648, 4.773, 0.928], [1.295, 1.591, 4.642], [3.238, 1.591, 4.642], [3.886, 3.182, 3.714], [0.648, 3.182, 3.714], [6.476, 0.0, 1.857], [8.419, 0.0, 1.857], [9.067, 1.591, 0.928], [5.829, 1.591, 0.928], [6.476, -1.591, 4.642], [8.419, -1.591, 4.642], [9.067, 0.0, 3.714], [5.829, 0.0, 3.714], [6.476, 3.182, 1.857], [8.419, 3.182, 1.857], [9.067, 4.773, 0.928], [5.829, 4.773, 0.928], [6.476, 1.591, 4.642], [8.419, 1.591, 4.642], [9.067, 3.182, 3.714], [5.829, 3.182, 3.714]]}, "structure_after_relaxing": {"cell_A": [[10.362, 0.0, 0.0], [0.0, 6.364, 0.0], [0.0, -3.182, 5.57]], "symbols": ["In", "N", "Al", "N", "Al", "N", "In", "N", "Al", "N", "Al", "N", "Al", "N", "Al", "N", "Al", "N", "Al", "N", "Al", "N", "Al", "N", "In", "N", "Al", "N", "In", "N", "Al", "N"], "positions_A": [[1.255, 0.014, 1.86], [3.345, 0.016, 1.731], [3.875, 1.579, 0.898], [0.574, 1.717, 0.847], [1.238, -1.595, 4.665], [3.118, -1.695, 4.738], [3.915, -0.019, 3.738], [0.593, -0.018, 3.856], [1.275, 3.171, 1.835], [3.229, 3.169, 1.852], [3.824, 4.784, 0.921], [0.631, 4.644, 0.866], [1.231, 1.583, 4.659], [3.141, 1.693, 4.72], [3.747, 3.198, 3.743], [0.698, 3.186, 3.698], [6.502, -0.002, 1.817], [8.469, -0.012, 1.832], [9.065, 1.594, 0.904], [5.807, 1.482, 0.833], [6.501, -1.614, 4.639], [8.436, -1.631, 4.639], [9.054, -0.028, 3.72], [6.047, -0.114, 3.628], [6.462, 3.19, 1.885], [8.602, 3.18, 1.874], [9.128, 4.754, 0.923], [5.699, 4.904, 0.992], [6.528, 1.65, 4.654], [8.653, 1.604, 4.641], [9.16, 3.189, 3.708], [5.63, 3.338, 3.799]]}}, "superlattice_before_relaxing": {"cell_A": [[10.362, 0.0, 0.0], [0.0, 6.364, 0.0], [0.0, 0.0, 22.427]], "symbols": ["In", "N", "Ga", "N", "Ga", "N", "In", "N", "Ga", "N", "Ga", "N", "Ga", "N", "Ga", "N", "Ga", "N", "Ga", "N", "Ga", "N", "Ga", "N", "Ga", "N", "Ga", "N", "Ga", "N", "Ga", "N", "In", "N", "Ga", "N", "Ga", "N", "In", "N", "Ga", "N", "Ga", "N", "Ga", "N", "Ga", "N", "Ga", "N", "Ga", "N", "Ga", "N", "Ga", "N", "Ga", "N", "Ga", "N", "Ga", "N", "Ga", "N", "In", "N", "Al", "N", "Al", "N", "In", "N", "Al", "N", "Al", "N", "Al", "N", "Al", "N", "Al", "N", "Al", "N", "Al", "N", "Al", "N", "In", "N", "Al", "N", "In", "N", "Al", "N", "In", "N", "Al", "N", "Al", "N", "In", "N", "Al", "N", "Al", "N", "Al", "N", "Al", "N", "Al", "N", "Al", "N", "Al", "N", "Al", "N", "In", "N", "Al", "N", "In", "N", "Al", "N"], "positions_A": [[1.257, 6.364, 1.882], [3.356, 6.364, 1.784], [3.91, 1.598, 0.923], [0.583, 1.696, 0.879], [1.242, 4.764, 4.724], [3.18, 4.681, 4.78], [3.922, 0.0, 3.783], [0.6, 0.0, 3.869], [1.284, 3.182, 1.872], [3.254, 3.182, 1.893], [3.91, 4.765, 0.923], [0.583, 4.668, 0.879], [1.242, 1.6, 4.724], [3.18, 1.683, 4.78], [3.854, 3.182, 3.774], [0.648, 3.182, 3.734], [6.509, 0.0, 1.859], [8.462, 0.0, 1.884], [9.026, 1.614, 0.931], [5.864, 1.597, 0.916], [6.507, 4.751, 4.706], [8.437, 4.753, 4.714], [9.019, 6.364, 3.779], [6.028, 6.364, 3.747], [6.459, 3.182, 1.891], [8.397, 3.182, 1.906], [9.026, 4.75, 0.931], [5.864, 4.767, 0.916], [6.507, 1.613, 4.706], [8.437, 1.611, 4.714], [9.064, 3.182, 3.749], [5.817, 3.182, 3.752], [1.257, 3.182, 7.526], [3.356, 3.182, 7.428], [3.91, 4.78, 6.567], [0.583, 4.878, 6.523], [1.242, 1.582, 10.368], [3.18, 1.499, 10.424], [3.922, 3.182, 9.427], [0.6, 3.182, 9.513], [1.284, -0.0, 7.516], [3.254, 6.364, 7.537], [3.91, 1.583, 6.567], [0.583, 1.486, 6.523], [1.242, 4.782, 10.368], [3.18, 4.865, 10.424], [3.854, 0.0, 9.417], [0.648, 0.0, 9.378], [6.509, 3.182, 7.503], [8.462, 3.182, 7.528], [9.026, 4.796, 6.575], [5.864, 4.779, 6.56], [6.507, 1.569, 10.35], [8.437, 1.571, 10.358], [9.019, 3.182, 9.423], [6.028, 3.182, 9.391], [6.459, 0.0, 7.535], [8.397, -0.0, 7.55], [9.026, 1.568, 6.575], [5.864, 1.585, 6.56], [6.507, 4.795, 10.35], [8.437, 4.793, 10.358], [9.064, 6.364, 9.393], [5.817, -0.0, 9.396], [1.255, 0.014, 13.148], [3.345, 0.016, 13.018], [3.875, 1.579, 12.186], [0.574, 1.717, 12.135], [1.238, 4.769, 15.953], [3.118, 4.669, 16.026], [3.915, 6.345, 15.025], [0.593, 6.346, 15.144], [1.275, 3.171, 13.123], [3.229, 3.169, 13.14], [3.824, 4.784, 12.209], [0.631, 4.644, 12.154], [1.231, 1.583, 15.946], [3.141, 1.693, 16.008], [3.747, 3.198, 15.031], [0.698, 3.186, 14.985], [6.502, 6.362, 13.105], [8.469, 6.352, 13.12], [9.065, 1.594, 12.192], [5.807, 1.482, 12.121], [6.501, 4.75, 15.927], [8.436, 4.733, 15.927], [9.054, 6.336, 15.008], [6.047, 6.25, 14.916], [6.462, 3.19, 13.173], [8.602, 3.18, 13.162], [9.128, 4.754, 12.211], [5.699, 4.904, 12.28], [6.528, 1.65, 15.942], [8.653, 1.604, 15.929], [9.16, 3.189, 14.996], [5.63, 3.338, 15.086], [1.255, 3.196, 18.717], [3.345, 3.198, 18.588], [3.875, 4.761, 17.755], [0.574, 4.899, 17.705], [1.238, 1.587, 21.522], [3.118, 1.487, 21.596], [3.915, 3.163, 20.595], [0.593, 3.164, 20.714], [1.275, 6.353, 18.692], [3.229, 6.351, 18.709], [3.824, 1.602, 17.779], [0.631, 1.462, 17.724], [1.231, 4.765, 21.516], [3.141, 4.875, 21.577], [3.747, 0.016, 20.601], [0.698, 0.004, 20.555], [6.502, 3.18, 18.674], [8.469, 3.17, 18.69], [9.065, 4.776, 17.762], [5.807, 4.664, 17.691], [6.501, 1.568, 21.497], [8.436, 1.551, 21.496], [9.054, 3.154, 20.577], [6.047, 3.068, 20.486], [6.462, 0.008, 18.743], [8.602, 6.362, 18.732], [9.128, 1.572, 17.781], [5.699, 1.722, 17.849], [6.528, 4.832, 21.512], [8.653, 4.786, 21.498], [9.16, 0.007, 20.566], [5.63, 0.156, 20.656]]}, "superlattice_after_relaxing": {"cell_A": [[10.362, 0.0, 0.0], [0.0, 6.364, 0.0], [0.0, 0.0, 22.427]], "symbols": ["In", "N", "Ga", "N", "Ga", "N", "In", "N", "Ga", "N", "Ga", "N", "Ga", "N", "Ga", "N", "Ga", "N", "Ga", "N", "Ga", "N", "Ga", "N", "Ga", "N", "Ga", "N", "Ga", "N", "Ga", "N", "In", "N", "Ga", "N", "Ga", "N", "In", "N", "Ga", "N", "Ga", "N", "Ga", "N", "Ga", "N", "Ga", "N", "Ga", "N", "Ga", "N", "Ga", "N", "Ga", "N", "Ga", "N", "Ga", "N", "Ga", "N", "In", "N", "Al", "N", "Al", "N", "In", "N", "Al", "N", "Al", "N", "Al", "N", "Al", "N", "Al", "N", "Al", "N", "Al", "N", "Al", "N", "In", "N", "Al", "N", "In", "N", "Al", "N", "In", "N", "Al", "N", "Al", "N", "In", "N", "Al", "N", "Al", "N", "Al", "N", "Al", "N", "Al", "N", "Al", "N", "Al", "N", "Al", "N", "In", "N", "Al", "N", "In", "N", "Al", "N"], "positions_A": [[1.243, 6.383, 1.868], [3.342, 6.389, 1.785], [3.906, 1.603, 0.894], [0.572, 1.696, 0.818], [1.245, 4.764, 4.72], [3.183, 4.683, 4.785], [3.918, 0.004, 3.782], [0.601, 0.001, 3.861], [1.276, 3.17, 1.853], [3.241, 3.168, 1.896], [3.847, 4.769, 0.938], [0.63, 4.673, 0.84], [1.243, 1.599, 4.727], [3.179, 1.683, 4.793], [3.851, 3.179, 3.78], [0.65, 3.179, 3.724], [6.497, 0.033, 1.908], [8.461, -0.003, 1.866], [9.011, 1.611, 0.889], [5.886, 1.628, 0.893], [6.507, 4.755, 4.717], [8.44, 4.753, 4.716], [9.02, 6.366, 3.778], [6.027, 6.385, 3.787], [6.453, 3.171, 1.956], [8.401, 3.184, 1.887], [9.075, 4.747, 0.92], [5.786, 4.77, 1.127], [6.513, 1.619, 4.742], [8.445, 1.613, 4.721], [9.067, 3.181, 3.744], [5.815, 3.171, 3.798], [1.265, 3.183, 7.536], [3.366, 3.184, 7.449], [3.914, 4.782, 6.576], [0.59, 4.877, 6.524], [1.258, 1.584, 10.389], [3.2, 1.499, 10.465], [3.932, 3.182, 9.45], [0.613, 3.179, 9.525], [1.288, -0.001, 7.527], [3.256, 6.364, 7.55], [3.912, 1.584, 6.58], [0.591, 1.487, 6.529], [1.254, 4.778, 10.384], [3.192, 4.865, 10.457], [3.86, 0.0, 9.433], [0.657, 0.0, 9.397], [6.517, 3.183, 7.511], [8.473, 3.182, 7.55], [9.034, 4.794, 6.585], [5.869, 4.777, 6.564], [6.517, 1.545, 10.331], [8.461, 1.571, 10.431], [9.029, 3.179, 9.456], [6.046, 3.178, 9.396], [6.469, 0.002, 7.519], [8.41, -0.0, 7.569], [9.037, 1.57, 6.589], [5.867, 1.591, 6.576], [6.521, 4.818, 10.306], [8.464, 4.79, 10.424], [9.071, 6.364, 9.425], [5.827, 0.005, 9.349], [1.269, -0.004, 13.159], [3.364, -0.002, 13.014], [3.885, 1.578, 12.206], [0.582, 1.719, 12.196], [1.238, 4.769, 15.956], [3.119, 4.666, 16.019], [3.918, 6.341, 15.025], [0.597, 6.345, 15.151], [1.282, 3.182, 13.142], [3.244, 3.183, 13.135], [3.883, 4.787, 12.193], [0.581, 4.64, 12.19], [1.232, 1.583, 15.944], [3.145, 1.694, 15.996], [3.757, 3.2, 15.024], [0.697, 3.188, 14.996], [6.515, 6.339, 13.056], [8.469, 6.357, 13.137], [9.076, 1.599, 12.235], [5.785, 1.461, 12.141], [6.504, 4.742, 15.911], [8.435, 4.734, 15.922], [9.057, 6.335, 15.008], [6.044, 6.222, 14.873], [6.46, 3.206, 13.112], [8.59, 3.18, 13.183], [9.078, 4.758, 12.227], [5.775, 4.905, 12.086], [6.521, 1.631, 15.911], [8.646, 1.6, 15.921], [9.154, 3.189, 15.001], [5.641, 3.334, 15.048], [1.249, 3.194, 18.706], [3.34, 3.195, 18.565], [3.875, 4.759, 17.744], [0.569, 4.9, 17.702], [1.217, 1.588, 21.497], [3.093, 1.49, 21.55], [3.906, 3.166, 20.57], [0.576, 3.168, 20.699], [1.271, 6.353, 18.683], [3.232, 6.35, 18.699], [3.827, 1.6, 17.766], [0.624, 1.461, 17.717], [1.215, 4.769, 21.495], [3.126, 4.876, 21.542], [3.743, 0.017, 20.59], [0.683, 0.004, 20.536], [6.495, 3.177, 18.662], [8.46, 3.169, 18.665], [9.057, 4.777, 17.75], [5.804, 4.667, 17.681], [6.5, 1.595, 21.511], [8.41, 1.553, 21.42], [9.038, 3.158, 20.539], [6.03, 3.076, 20.478], [6.449, -0.001, 18.777], [8.586, 6.362, 18.707], [9.118, 1.569, 17.766], [5.705, 1.706, 17.837], [6.505, 4.805, 21.579], [8.617, 4.788, 21.427], [9.145, 0.007, 20.531], [5.624, 0.149, 20.719]]}, "run_times": ["r²SCAN+rVV10 relaxation of the 32-atom cell in our DFT code (32 atoms): 21 s on 16 vCPUs (Intel Xeon).", "HSE06 levels of the 32-atom cell in our DFT code (32 atoms): 22 s on 16 vCPUs (AMD EPYC).", "r²SCAN+rVV10 relaxation of a random cell of 256 atoms in our DFT code, 12 runs (256 atoms): 92 to 314 s each on 32 vCPUs (AMD EPYC, Intel Xeon).", "HSE06 levels of a random cell of 256 atoms in our DFT code, 6 runs (256 atoms): 90 to 225 s each on 32 vCPUs (AMD EPYC, Intel Xeon).", "HSE06 levels of a random cell of 256 atoms in our DFT code, 6 runs (256 atoms): 13 to 20 s each on one H100."]}